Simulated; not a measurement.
{"formula": "BaSrMgSbAs", "space_group": "Cmc2_1", "property": "spin–orbit splittings at the band edges", "method": {"name": "r²SCAN with spin–orbit coupling", "program": "dft", "known_error": "In our tests on 11 semiconductors with no atom heavier than tellurium, r²SCAN's split-off energies were typically 5% under the measured ones (in Carrier and Wei, arXiv:cond-mat/0403409), while its gaps are usually too narrow, and its spin splittings have had only one test against measurement (Sakano et al., arXiv:1205.3005)."}, "notes": ["The bands, and so the gap, were made self-consistent with spin–orbit coupling, with no atom moved.", "Coordinates of k are in the reciprocal axes of the conventional cell.", "The remaining notes are on the crystal's structure and ground state.", "Without spin–orbit coupling, a narrow gap in r²SCAN+rVV10 of a compound of Sb, Te, Hg or Tl can be too wide as well as too narrow."], "caution": "Some of these results are doubtful; see the notes after them.", "values": {"r²SCAN_gap_without_the_coupling_eV": 1.07, "r²SCAN_gap_with_the_coupling_eV": 1.0, "valence_top_at": "near k = (0.01, 0.01, 0)", "conduction_bottom_at": "zone-boundary point k = (0, 1, 0)", "valence_spin_splitting_meV": 8, "valence_spin_splitting_coefficient_α_eV_Å": 0.44, "conduction_spin_splitting_meV": 0, "conduction_spin_splitting_coefficient_α_eV_Å": 0.12}, "structure": {"cell": {"a": 4.587, "b": 16.967, "c": 8.522}, "sites": [["Ba", "4a", 0, 0.0499, 0], ["Sr", "4a", 0, 0.2108, 0.3582], ["Mg", "4a", 0, 0.4008, 0.1473], ["Sb", "4a", 0, 0.4358, 0.8065], ["As", "4a", 0, 0.1755, 0.7173]], "relaxed_in": "r²SCAN+rVV10", "starting_structure": "a calculated one from the Open Quantum Materials Database"}, "ground_state": {"method": "r²SCAN+rVV10", "program": "dft", "energy_above_hull_meV_per_atom": 50, "magnetic_order": "none"}, "notes_on_the_results": {"notes": ["Without the coupling, the valence edge at Γ has three levels within 368 meV. With it, the second pair of levels there lies 299 meV lower than the first, and the third 498 meV lower. The closest fit to one threefold level has a split-off energy of 248 meV. That doesn't count as a value, since levels so far apart may be unrelated, and fit by chance.", "Without the coupling, the conduction edge isn't a threefold level that lies clear of the other bands, so it gets no split-off energy.", "Spins at the valence edge: the band's two branches lie 8.4 meV apart. The edge lies 0.010 Å⁻¹ from Γ, where time reversal makes them meet, and 2.4 meV higher than the band there. Near Γ they part by 2αk, with a linear coefficient α of 0.44 eV Å along [1 0 0], 0.08 along [0 1 0], and next to nothing at right angles to both. The spins keep mostly to one axis, along [0 1 0]. Their component along it makes up 98% of their squared length, with each direction of k weighted by its splitting squared. Rashba's pattern makes up 35% of the spins' squared length, with the same weights.", "Spins at the conduction edge: the band's two branches lie within 1 meV of each other. Near the zone-boundary point k = (0, 1, 0) they part by 2αk, with a linear coefficient α of 0.12 eV Å along [1 0 0], under 0.05 along [0 1 0], and next to nothing at right angles to both. The spins circle round the point at right angles to k, in Rashba's pattern. Their component along any one axis makes up at most 85% of their squared length, with each direction of k weighted by its splitting squared. Rashba's pattern makes up 86% of the spins' squared length, with the same weights."]}, "run_times": {"this_property": ["r²SCAN single point, 2 runs (10 atoms): 12 s (45 k-points) and 27 s (144 k-points) on 4 vCPUs (AMD EPYC).", "r²SCAN single point with band energies, 2 runs (10 atoms, 45 k-points): 16 s (bands at 9 k-points) and 33 s (bands at 47 k-points) on 4 vCPUs (AMD EPYC).", "r²SCAN+SOC single point with band energies (10 atoms, 45 k-points, with a search for the band edges over many further k-points): 61 s on 16 vCPUs (AMD EPYC).", "Together these used 22 vCPU-minutes."]}}